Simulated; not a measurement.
{"formula": "WNi15Al4", "space_group": "P4/mmm", "property": "Bader charges", "method": {"name": "r²SCAN, with Bader's analysis of the density", "program": "our DFT code", "known_error": "In our tests on over 100 crystals, our DFT code's and VASP's mean charges of an element differed by 0.01 e in the median, and by about 0.3 e at most, in perchlorates, where our DFT code's match a calculation with all the electrons."}, "notes": ["Sites are numbered by element in the order of the structure's list, and are given only where an element's atoms differ by 0.05 e or more.", "A Bader charge is not an oxidation state: in a salt it's usually smaller, and in an alloy it also counts how the atoms share the space.", "Our own script averages the atoms' charges, and gives any maximum of the density on a bond between two like atoms of a non-metal or metalloid to those atoms.", "Electrons between the atoms, as in an electride, count as an atom's unless the density has a maximum there.", "The values leave out spin–orbit coupling."], "caution": "The crystal's structure or ground state is in some doubt; see the notes after the results.", "structure": {"cell": {"a": 3.547, "c": 17.625}, "sites": [["W", "1a", 0, 0, 0], ["Ni", "1c", 0.5, 0.5, 0], ["Ni", "2e", 0, 0.5, 0.5], ["Ni", "2h", 0.5, 0.5, 0.201], ["Ni", "2h", 0.5, 0.5, 0.4003], ["Ni", "4i", 0, 0.5, 0.1005], ["Ni", "4i", 0, 0.5, 0.3018], ["Al", "2g", 0, 0, 0.2054], ["Al", "2g", 0, 0, 0.4009]], "relaxed_in": "r²SCAN", "starting_structure": "a calculated one from the Alexandria database"}, "values": {"mean_charges_e": {"W": 0.86, "Ni": -0.6, "Al": 2.02}, "charges_of_unlike_sites_e": {"Ni1": -0.27, "Ni2": -0.69, "Ni3": -0.69, "Ni4": -0.64, "Ni5": -0.42, "Ni6": -0.73}, "mean_basin_volumes_Å3": {"W": 13.0, "Ni": 12.5, "Al": 5.1}}, "ground_state": {"method": "r²SCAN", "program": "our DFT code", "energy_above_hull_meV_per_atom": 1, "magnetic_order": "ferromagnetic", "kind_of_order_is_decided_in_this_method": false}, "notes_on_the_results": {"notes": ["The remaining notes are on the crystal's structure and ground state.", "The magnetic order is undecided, since the lowest states are too close to rank with confidence. DFT often gives a metal weak moments that the real one lacks, so this one's may not be real."]}, "run_times": {"this_property": ["Our DFT code, r²SCAN single point with Bader charges (20 atoms, 968 k-points, spin-polarised): 4.8 min on 16 vCPUs (Intel Xeon)."]}}